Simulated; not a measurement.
{"formula": "Sr16Cu8O23", "space_group": "P-1", "property": "electric field gradients and quadrupole couplings", "method": {"name": "r²SCAN+U (U = 3 eV on Cu)", "program": "dft", "known_error": "In our tests on 74 crystals, none a known magnet or with a U, 83 quadrupole couplings lay typically 10% from the measured ones, but small ones can be far off, and in four salts with nearly degenerate d orbitals Fe's Mössbauer splittings were mostly 1.6 to 3 times too large."}, "notes": ["The gradients are for atoms at rest. Vzz is the tensor's principal value of largest size. A coupling is the size of eQVzz/h, for the isotope's tabulated quadrupole moment Q (Stone, IAEA, INDC(NDS)-0833, 2021). A site's number counts its element's sites in the structure's order.", "The gradients are those of the magnetic state, whose order, uneven filling of the orbitals or slight distortion can give a site a gradient or an asymmetry that the structure's symmetry forbids. Where it makes a site's atoms differ, the largest is given. An NQR line leaves out the hyperfine field of that order, which would split it.", "The remaining notes are on the crystal's structure and ground state.", "In our tests on ten oxides and oxychlorides of divalent Cu, the gap in r²SCAN with a U missed measured ones by 0.4 eV on average, and was from 1.0 too narrow to 0.4 too wide.", "r²SCAN+U can choose the wrong magnetic order, or give one to a crystal that really has none."], "caution": "Some of these results are doubtful; see the notes after them.", "values": {"sites": {"Sr1": {"Vzz_1e21_V_per_m2": 2.49, "asymmetry": 0.74, "isotope": "87Sr", "quadrupole_coupling_size_MHz": 18.3, "highest_NQR_line_MHz": 2.92}, "Sr2": {"Vzz_1e21_V_per_m2": -1.68, "asymmetry": 0.12, "isotope": "87Sr", "quadrupole_coupling_size_MHz": 12.4, "highest_NQR_line_MHz": 2.06}, "Sr3": {"Vzz_1e21_V_per_m2": -2.81, "asymmetry": 0.25, "isotope": "87Sr", "quadrupole_coupling_size_MHz": 20.8, "highest_NQR_line_MHz": 3.44}, "Sr4": {"Vzz_1e21_V_per_m2": 7.43, "asymmetry": 0.34, "isotope": "87Sr", "quadrupole_coupling_size_MHz": 54.8, "highest_NQR_line_MHz": 9.05}, "Sr5": {"Vzz_1e21_V_per_m2": -2.8, "asymmetry": 0.91, "isotope": "87Sr", "quadrupole_coupling_size_MHz": 20.6, "highest_NQR_line_MHz": 3.19}, "Sr6": {"Vzz_1e21_V_per_m2": 6.6, "asymmetry": 0.49, "isotope": "87Sr", "quadrupole_coupling_size_MHz": 48.7, "highest_NQR_line_MHz": 7.95}, "Sr7": {"Vzz_1e21_V_per_m2": 2.8, "asymmetry": 0.62, "isotope": "87Sr", "quadrupole_coupling_size_MHz": 20.6, "highest_NQR_line_MHz": 3.33}, "Sr8": {"Vzz_1e21_V_per_m2": 1.3, "asymmetry": 0.96, "isotope": "87Sr", "quadrupole_coupling_size_MHz": 9.56, "highest_NQR_line_MHz": 1.47}, "Cu1": {"Vzz_1e21_V_per_m2": -0.84, "asymmetry": 0.88, "Vzz_axis": "towards a neighbouring O", "isotope": "63Cu", "quadrupole_coupling_size_MHz": 4.48, "highest_NQR_line_MHz": 2.51}, "Cu2": {"Vzz_1e21_V_per_m2": 1.29, "asymmetry": 0.09, "Vzz_axis": "towards a neighbouring O", "isotope": "63Cu", "quadrupole_coupling_size_MHz": 6.85, "highest_NQR_line_MHz": 3.43}, "Cu3": {"Vzz_1e21_V_per_m2": 11.1, "asymmetry": 0.49, "Vzz_axis": "at 90° to its shortest bond (to O)", "isotope": "63Cu", "quadrupole_coupling_size_MHz": 59.2, "highest_NQR_line_MHz": 30.7}, "Cu4": {"Vzz_1e21_V_per_m2": 1.11, "asymmetry": 0.22, "Vzz_axis": "towards a neighbouring O", "isotope": "63Cu", "quadrupole_coupling_size_MHz": 5.9, "highest_NQR_line_MHz": 2.97}, "O1": {"Vzz_1e21_V_per_m2": 11.5, "asymmetry": 0.53, "isotope": "17O", "quadrupole_coupling_size_MHz": 7.12, "highest_NQR_line_MHz": 2.03}, "O2": {"Vzz_1e21_V_per_m2": 6.17, "asymmetry": 0.39, "isotope": "17O", "quadrupole_coupling_size_MHz": 3.82, "highest_NQR_line_MHz": 1.11}, "O3": {"Vzz_1e21_V_per_m2": 6.61, "asymmetry": 0.2, "isotope": "17O", "quadrupole_coupling_size_MHz": 4.09, "highest_NQR_line_MHz": 1.22}, "O4": {"Vzz_1e21_V_per_m2": 8.19, "asymmetry": 0.68, "isotope": "17O", "quadrupole_coupling_size_MHz": 5.07, "highest_NQR_line_MHz": 1.41}, "O5": {"Vzz_1e21_V_per_m2": 5.7, "asymmetry": 0.41, "isotope": "17O", "quadrupole_coupling_size_MHz": 3.53, "highest_NQR_line_MHz": 1.03}, "O6": {"Vzz_1e21_V_per_m2": 6.37, "asymmetry": 0.39, "isotope": "17O", "quadrupole_coupling_size_MHz": 3.94, "highest_NQR_line_MHz": 1.15}, "O7": {"Vzz_1e21_V_per_m2": 11.1, "asymmetry": 0.54, "isotope": "17O", "quadrupole_coupling_size_MHz": 6.87, "highest_NQR_line_MHz": 1.96}, "O8": {"Vzz_1e21_V_per_m2": 5.71, "asymmetry": 0.4, "isotope": "17O", "quadrupole_coupling_size_MHz": 3.53, "highest_NQR_line_MHz": 1.03}, "O9": {"Vzz_1e21_V_per_m2": 6.38, "asymmetry": 0.38, "isotope": "17O", "quadrupole_coupling_size_MHz": 3.95, "highest_NQR_line_MHz": 1.15}, "O10": {"Vzz_1e21_V_per_m2": 11.2, "asymmetry": 0.59, "isotope": "17O", "quadrupole_coupling_size_MHz": 6.94, "highest_NQR_line_MHz": 1.97}, "O11": {"Vzz_1e21_V_per_m2": 6.43, "asymmetry": 0.37, "isotope": "17O", "quadrupole_coupling_size_MHz": 3.98, "highest_NQR_line_MHz": 1.16}, "O12": {"Vzz_1e21_V_per_m2": 6.85, "asymmetry": 0.19, "isotope": "17O", "quadrupole_coupling_size_MHz": 4.24, "highest_NQR_line_MHz": 1.26}}}, "structure": {"cell": {"a": 6.855, "b": 10.116, "c": 11.225, "alpha": 106.46, "beta": 98.05, "gamma": 106.12}, "sites": [["Sr", "2i", 0.0304, 0.741, 0.3745], ["Sr", "2i", 0.0922, 0.3862, 0.3776], ["Sr", "2i", 0.1549, 0.863, 0.1252], ["Sr", "2i", 0.2056, 0.5095, 0.1283], ["Sr", "2i", 0.2824, 0.9918, 0.8741], ["Sr", "2i", 0.3409, 0.6419, 0.8713], ["Sr", "2i", 0.4057, 0.1138, 0.6258], ["Sr", "2i", 0.4652, 0.7615, 0.6227], ["Cu", "2i", 0.0672, 0.0658, 0.3766], ["Cu", "2i", 0.1869, 0.1861, 0.1256], ["Cu", "2i", 0.3223, 0.321, 0.8793], ["Cu", "2i", 0.4397, 0.4383, 0.6274], ["O", "1a", 0, 0, 0], ["O", "2i", 0.0478, 0.7373, 0.874], ["O", "2i", 0.1049, 0.4034, 0.8848], ["O", "2i", 0.1149, 0.1154, 0.7452], ["O", "2i", 0.1686, 0.8555, 0.622], ["O", "2i", 0.2054, 0.5158, 0.6256], ["O", "2i", 0.2541, 0.2521, 0.5024], ["O", "2i", 0.3023, 0.9859, 0.3756], ["O", "2i", 0.3253, 0.6392, 0.3726], ["O", "2i", 0.3734, 0.374, 0.2479], ["O", "2i", 0.4188, 0.1064, 0.1256], ["O", "2i", 0.4449, 0.7459, 0.1152]], "relaxed_in": "r²SCAN+U (U = 3 eV on Cu)", "starting_structure": "a calculated one from the Materials Project"}, "ground_state": {"method": "r²SCAN+U", "program": "dft", "energy_above_hull_meV_per_atom": 13, "magnetic_order": "antiferromagnetic"}, "notes_on_the_results": {"notes": ["By Löwdin's projections, Cu2's d orbitals hold 9.37 electrons, and dxy + dx²−y² − (dxz + dyz)/2 − dz² is +0.23, with z along the axis of Vzz; Cu3's d orbitals hold 9.66 electrons, and dxy + dx²−y² − (dxz + dyz)/2 − dz² is −0.11, with z along the axis of Vzz; Cu4's d orbitals hold 9.37 electrons, and dxy + dx²−y² − (dxz + dyz)/2 − dz² is +0.23, with z along the axis of Vzz. These counts move charge from anions to cations, so they compare only between sites with like neighbours, and to about 0.03 electron. A positive imbalance makes Vzz more positive, but uneven p orbitals, which aren't counted, often outweigh it.", "Where the asymmetry is near 1, Vzz's sign and axis say little.", "The remaining notes are on the crystal's structure and ground state.", "The lowest calculated mixture of competing phases rests on the fitted energy of Cu, with which that metal's compounds are usually off by 0.1 eV for each of its atoms, and seldom by over 0.3. Alloys and other metal-rich compounds of Cu are left out in r²SCAN+U, and one of them might lower the mixture.", "The electrons with a U may settle in several states, and this is the lowest that a search found in this cell."]}, "run_times": {"this_property": ["r²SCAN+U single point with electric field gradients (47 atoms, 72 k-points, spin-polarised): 6.4 min on 16 vCPUs (AMD EPYC).", "r²SCAN+U single point (47 atoms, 72 k-points, spin-polarised): 7.7 min on 16 vCPUs (AMD EPYC).", "Together these used 3.8 vCPU-hours."]}}